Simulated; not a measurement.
{"formula": "K2CuSb", "space_group": "Cmcm", "property": "Bader charges", "method": {"name": "r²SCAN+rVV10, with Bader's analysis of the density", "program": "our DFT code", "known_error": "In our tests on over 100 crystals, our DFT code's and VASP's mean charges of an element differed by 0.01 e in the median, and by about 0.3 e at most, in perchlorates, where our DFT code's match a calculation with all the electrons."}, "notes": ["A Bader charge is not an oxidation state: in a salt it's usually smaller, and in an alloy it also counts how the atoms share the space.", "Our own script averages the atoms' charges, and gives any maximum of the density on a bond between two like atoms of a non-metal or metalloid to those atoms.", "The values leave out spin–orbit coupling.", "The remaining notes are on the crystal's structure and ground state.", "The gap in r²SCAN+rVV10 is typically 20 to 30% too narrow, by our tests."], "structure": {"cell": {"a": 10.451, "b": 7.86, "c": 6.164}, "sites": [["K", "8g", 0.168, 0.3445, 0.25], ["Cu", "4a", 0, 0, 0], ["Sb", "4c", 0, 0.7506, 0.25]], "relaxed_in": "r²SCAN+rVV10", "starting_structure": "a calculated one from the Materials Project"}, "values": {"mean_charges_e": {"K": 0.74, "Cu": -0.26, "Sb": -1.22}, "mean_basin_volumes_Å3": {"K": 24.0, "Cu": 28.0, "Sb": 50.5}}, "ground_state": {"method": "r²SCAN+rVV10", "program": "our DFT code", "energy_above_hull_meV_per_atom": 30, "magnetic_order": "none"}, "run_times": {"this_property": ["Our DFT code, r²SCAN+rVV10 single point with Bader charges (8 atoms, 144 k-points): 23 s on 4 vCPUs (AMD EPYC)."]}}